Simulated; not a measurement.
{"formula": "K2SrNpF8", "space_group": "Pmmm", "property": "effective masses", "method": {"name": "r²SCAN without spin–orbit coupling or phonons, as the bare bands' conductivity masses, averaged over each edge's carriers at 300 K", "program": "The DFT code and BoltzTraP2 26.3.1"}, "notes": ["A carrier's mass is the harmonic mean over directions.", "The distance to the next band is the least at one k-point, among the states within 0.1 eV of the edge.", "A density-of-states mass is that of one band with both spins which would hold as many carriers.", "The moments are held in their order, which a real crystal may have lost at 300 K. Another order, even of nearly the same energy, can halve or double a heavy mass.", "Values are capped at 50 mₑ. A heavier mass is only rough, and the interpolation's noise can make it far too light.", "In reality an actinide's 5f bands are much changed by spin–orbit coupling and by correlation, which are left out, so the figures for any edge that is made of them are only a rough guide.", "Coordinates of k are in the reciprocal axes of the conventional cell.", "The remaining notes are on the crystal's structure and ground state.", "A partly filled 5f shell has several states in r²SCAN, and a calculation can end in one that is up to 0.1 eV per atom above the lowest, with another gap and another ranking of the magnetic orders.", "The ground state's moments on neptunium are the spins alone, without the orbital moments that spin–orbit coupling brings. The real moments on neptunium, and their order, may be quite different, or they may vanish.", "r²SCAN puts the filled 5f levels of neptunium too high and the empty ones too low, so the real gap may be much wider than r²SCAN's, as it was by 1.5 to 2 eV in our tests of three dioxides.", "r²SCAN can choose the wrong magnetic order, or give one to a crystal that really has none."], "caution": "Some of these results are doubtful; see the notes after them.", "values": {"electron_mass_mₑ": "over 50", "electron_masses_by_direction_mₑ": {"along a": 28, "along b": "over 50", "along c": "over 50"}, "electron_density_of_states_mass_mₑ": 18, "effective_density_of_conduction_states_at_300_K_per_cm3": 2e+21, "conduction_bottom_at": "zone-boundary point k = (0.5, 0.5, 0)", "distance_to_the_next_conduction_band_of_its_spin_eV": 0.0, "distance_to_the_conduction_bottom_of_the_other_spin_eV": 0.84, "hole_mass_mₑ": 29, "hole_masses_by_direction_mₑ": {"along a": 9.9, "along b": "over 50", "along c": "over 50"}, "hole_density_of_states_mass_mₑ": 12, "effective_density_of_valence_states_at_300_K_per_cm3": 1.1e+21, "valence_top_at": "zone-boundary point k = (0.5, 0, 0)", "distance_to_the_next_valence_band_of_its_spin_eV": 0.02, "distance_to_the_valence_top_of_the_other_spin_eV": 1.77}, "structure": {"cell": {"a": 4.004, "b": 6.176, "c": 8.128}, "sites": [["K", "2q", 0, 0, 0.2416], ["Sr", "1f", 0.5, 0.5, 0], ["Np", "1h", 0.5, 0.5, 0.5], ["F", "2m", 0, 0.2712, 0], ["F", "2n", 0, 0.299, 0.5], ["F", "4v", 0.5, 0.2864, 0.2821]], "relaxed_in": "r²SCAN", "starting_structure": "a calculated one from the Alexandria database"}, "ground_state": {"method": "r²SCAN", "program": "dft", "energy_above_hull_meV_per_atom": 32, "magnetic_order": "ferromagnetic", "kind_of_order_is_decided_in_this_method": false}, "notes_on_the_results": {"notes": ["Electrons, whose edge lies at the zone-boundary point k = (0.5, 0.5, 0): 27.5 mₑ along a, 170 along b and 230 along c, with a harmonic mean of 64. Their density-of-states mass, that of one band with both spins which would hold as many carriers as all their valleys do, is 18.3 mₑ. At the edge's own wavevector, the next band of its spin lies 0.06 eV higher. Among the states within 0.1 eV of the edge, that vertical distance falls to zero. The other spin's edge lies about 0.84 eV higher.", "The valence band comes within 0.02 eV of its top at the zone-boundary point k = (0.5, 0.5, 0) too.", "Holes, whose edge lies at the zone-boundary point k = (0.5, 0, 0): 9.90 mₑ along a, 350 along b and 710 along c, with a harmonic mean of 28.5. Their band comes within 0.02 eV of that edge at the zone-boundary point k = (0.5, 0.5, 0), where the gap counts as direct. Their density-of-states mass, that of one band with both spins which would hold as many carriers as all their valleys do, is 12.1 mₑ. At the edge's own wavevector, the next band of its spin lies 0.20 eV lower. Among the states within 0.1 eV of the edge, that vertical distance falls to about 0.02 eV. The other spin's edge lies about 1.77 eV lower.", "The gap of these bands, 1.60 eV, is well under HSE06's, 3.99, so their edges may be other states than the real ones, or have other shapes.", "A check of the slopes at some points suggests that the interpolation makes the electrons about 11% too heavy.", "The remaining notes are on the crystal's structure and ground state.", "The magnetic order is undecided, since the lowest states are too close to rank with confidence."], "on_the_method": {"known_error": "We have no test on magnets or on bands as narrow as its electrons' and holes', whose masses depend strongly on the functional, and whose real carriers often hop as small polarons."}}, "run_times": {"this_property": ["r²SCAN single point with band energies, 5 runs (12 atoms, 224 k-points, spin-polarised): from 18 s (bands at 60 k-points) to 75 s (bands at 320 k-points) on 16 vCPUs (Intel Xeon), summing to 3.3 min.", "BoltzTraP2, band interpolation and Boltzmann transport (12 atoms, 6 bands, 60 irreducible k-points): 5 s on 4 vCPUs (AMD EPYC).", "Together these used 53 vCPU-minutes."]}}